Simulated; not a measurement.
{"formula": "V2NiPt8", "space_group": "Immm", "property": "magnetic ordering temperature, exchange couplings and magnons", "method": {"name": "r²SCAN linear response, with a classical Monte Carlo", "program": "The DFT code and UppASD 6.0.2"}, "notes": ["The spins are turned slightly, with all the electrons free to relax, and the energy is mapped on E = −Σ J e·e over pairs of unit vectors, so a positive J favours parallel spins.", "The model leaves out anisotropy, which can hold a collinear order against a small gain.", "The Curie–Weiss temperature is much rougher than an ordering temperature, and can have the wrong sign where couplings compete.", "A coupling's neighbours are the number of such pairs that an atom of its first site has, on average.", "The values leave out spin–orbit coupling.", "The remaining notes are on the crystal's structure and ground state.", "r²SCAN can give a metal moments that are too large, or that the real one lacks, and can choose the wrong order."], "caution": "Some of these results are doubtful; see the notes after them.", "values": {"curie_temperature_K": null, "mean_field_temperature_K": null, "curie_weiss_temperature_K": 89, "model_keeps_the_order": false, "magnon_bandwidth_meV": null, "mean_spins_with_what_they_induce_μB": {"Ni": 0.68}, "chief_couplings": [{"pair": "Ni–Ni", "distance_Å": 4.03, "neighbours": 2, "J_meV": 7.02}, {"pair": "Ni–Ni", "distance_Å": 6.95, "neighbours": 8, "J_meV": 1.69}, {"pair": "Ni–Ni", "distance_Å": 7.3, "neighbours": 2, "J_meV": 0.46}, {"pair": "Ni–Ni", "distance_Å": 8.06, "neighbours": 2, "J_meV": 0.65}, {"pair": "Ni–Ni", "distance_Å": 11.13, "neighbours": 2, "J_meV": -1.97}, {"pair": "Ni–Ni", "distance_Å": 12.45, "neighbours": 8, "J_meV": -0.29}]}, "structure": {"cell": {"a": 4.029, "b": 7.303, "c": 11.129}, "sites": [["V", "4i", 0, 0, 0.3043], ["Ni", "2a", 0, 0, 0], ["Pt", "4h", 0, 0.1859, 0.5], ["Pt", "4j", 0.5, 0, 0.1458], ["Pt", "8l", 0, 0.2748, 0.1596]], "relaxed_in": "r²SCAN", "starting_structure": "a calculated one from the Alexandria database"}, "ground_state": {"method": "r²SCAN", "program": "dft", "energy_above_hull_meV_per_atom": 81, "magnetic_order": "ferromagnetic"}, "notes_on_the_results": {"notes": ["In this calculation it is a metal. The moment on V (0.15 μB) counts as induced, and not as a spin. Induced moments are by Hirshfeld's partitioning.", "All of one atom's couplings add up to: Ni +22.9 meV. The model fades them out between 12 and 24 Å, and each sum is of the faded ones, though the chief couplings are given whole.", "Cooled in UppASD, the model ends in a spiral with a period of about 45 Å, 0.31 meV per spin below this order. That gain is 2.6% of the cooled state's energy. In that state the Ni–Ni pairs at 6.95 Å that are parallel in this order have a mean cosine of +0.73, and the Ni–Ni pairs at 11.13 Å that are parallel in this order have a mean cosine of +0.10.", "In a classical Monte Carlo (UppASD) the cooled state orders at 42 K, against 91 K in mean field. Since that state isn't the collinear order that was calculated, neither of its temperatures is given as a value. Couplings from small turns may not hold so far from the calculated order, so they suggest only that turning some spins would lower it. Moments this small change their size as they turn, which the model leaves out, so the temperatures may be wrong by a factor of two or more.", "The response is on a k-mesh of 675 points, with a smearing of 0.1 eV.", "A metal's distant couplings converge slowly. In our test on 142 metals of up to 16 atoms, by the force theorem, a k-mesh 1.5 times as fine, with the couplings faded out by 36 Å, changed the mean-field temperature by a median 1%. It changed those stiffnesses and magnon speeds that we would give as values by a median 3%, and one in ten by over 14%, and it reversed the order's stability against small turns in 9 of the metals."]}, "run_times": {"this_property": ["r²SCAN single point (11 atoms, 96 k-points, spin-polarised, light settings): 22 s on 4 vCPUs (Intel Xeon).", "r²SCAN single point with exchange couplings (11 atoms, 675 k-points, spin-polarised): 28 min on 16 vCPUs (Intel Xeon).", "UppASD, classical Heisenberg Monte Carlo temperature scan with the model's ground state (1 spin and 172 couplings per cell, supercells of some thousands of spins): 3.5 min on 2 vCPUs (AMD EPYC).", "Together these used 7.6 vCPU-hours."]}}